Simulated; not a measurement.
{"formula": "Pb3SnBr8", "space_group": "R-3m", "property": "spin–orbit splittings at the band edges", "method": {"name": "r²SCAN with spin–orbit coupling", "program": "dft", "known_error": "In our tests on 11 semiconductors with no atom heavier than tellurium, r²SCAN's split-off energies were typically 5% under the measured ones (in Carrier and Wei, arXiv:cond-mat/0403409), while its gaps are usually too narrow, and its spin splittings have had only one test against measurement (Sakano et al., arXiv:1205.3005)."}, "notes": ["The bands, and so the gap, were made self-consistent with spin–orbit coupling, with no atom moved.", "The crystal has an inversion, which with time reversal keeps every level twofold, so no band's spins are split.", "Coordinates of k are in the reciprocal axes of the conventional cell.", "The remaining notes are on the crystal's structure and ground state.", "Without spin–orbit coupling, the gap in r²SCAN+rVV10 of a halide of Tl or Pb is typically about 10% too narrow.", "With spin–orbit coupling a gap in r²SCAN+rVV10 is usually too narrow, so it needn't be nearer the real one than the gap without."], "structure": {"cell": {"a": 8.802, "c": 18.705}, "sites": [["Pb", "9d", 0.5, 0, 0.5], ["Sn", "3b", 0, 0, 0.5], ["Br", "6c", 0, 0, 0.2553], ["Br", "18h", 0.1645, 0.8355, 0.5882]], "relaxed_in": "r²SCAN+rVV10", "starting_structure": "a calculated one from the Alexandria database"}, "values": {"r²SCAN_gap_without_the_coupling_eV": 2.45, "r²SCAN_gap_with_the_coupling_eV": 2.04, "valence_top_at": "zone-boundary point k = (0, 0.5, 1)", "conduction_bottom_at": "zone-boundary point k = (0, 0, 1.5)", "valence_spin_splitting_meV": 0, "valence_spin_splitting_coefficient_α_eV_Å": 0, "conduction_spin_splitting_meV": 0, "conduction_spin_splitting_coefficient_α_eV_Å": 0}, "ground_state": {"method": "r²SCAN+rVV10", "program": "dft", "energy_above_hull_meV_per_atom": 43, "magnetic_order": "none"}, "notes_on_the_results": {"notes": ["Without the coupling, neither edge is a threefold level that lies clear of the other bands, so no split-off energy is given."]}, "run_times": {"this_property": ["r²SCAN single point, 2 runs (12 atoms): 7 s (98 k-points) and 9 s (3×3×3 k-mesh) on 4 vCPUs.", "r²SCAN single point with band energies, 3 runs (12 atoms, 3×3×3 k-mesh): from 9 s (bands at 36 k-points) to 27 s (bands at 28 k-points) on 4 vCPUs, summing to 46 s.", "r²SCAN+SOC single point with band energies (12 atoms, 3×3×3 k-mesh, with a search for the band edges over many further k-points): 6 s on 16 vCPUs (AMD EPYC).", "Together these used 5.7 vCPU-minutes."]}}